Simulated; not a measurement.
{"formula": "BiMgPtO6", "space_group": "P4_2nm", "property": "electric field gradients and quadrupole couplings", "method": {"name": "r²SCAN", "program": "dft", "known_error": "In our tests on 74 crystals, none a known magnet or with a U, 83 quadrupole couplings lay typically 10% from the measured ones, but small ones can be far off, and in four salts with nearly degenerate d orbitals Fe's Mössbauer splittings were mostly 1.6 to 3 times too large."}, "notes": ["The gradients are for atoms at rest. Vzz is the tensor's principal value of largest size. A coupling is the size of eQVzz/h, for the isotope's tabulated quadrupole moment Q (Stone, IAEA, INDC(NDS)-0833, 2021, and for Bi arXiv:2503.19488). A site's number counts its element's sites in the structure's order. The gradients are calculated with harder PAW data than usual, which can change the gradients at elements other than Bi by about a tenth.", "Spin–orbit coupling is left out, which can move the gradients at and beside Bi and Pt. In our tests it moved some heavy elements' by next to nothing, and Bi's in Bi₂Se₃ by over half.", "The gradients are those of the magnetic state, whose order, uneven filling of the orbitals or slight distortion can give a site a gradient or an asymmetry that the structure's symmetry forbids. Where it makes a site's atoms differ, the largest is given. An NQR line leaves out the hyperfine field of that order, which would split it.", "The remaining notes are on the crystal's structure and ground state.", "Without a U, r²SCAN can turn an insulating oxide or halide with moments into a metal.", "r²SCAN can give a metal moments that are too large, or that the real one lacks, and can choose the wrong order."], "caution": "Some of these results are doubtful; see the notes after them.", "values": {"sites": {"Bi": {"Vzz_1e21_V_per_m2": 19.2, "asymmetry": 0.24, "Vzz_axis": "at right angles to c", "isotope": "209Bi", "quadrupole_coupling_size_MHz": 196, "highest_NQR_line_MHz": 32.5}, "Mg": {"Vzz_1e21_V_per_m2": 0.78, "asymmetry": 0.12, "isotope": "25Mg", "quadrupole_coupling_size_MHz": 3.76, "highest_NQR_line_MHz": 1.12}, "Pt": {"Vzz_1e21_V_per_m2": null}, "O1": {"Vzz_1e21_V_per_m2": 12.6, "asymmetry": 0.73, "isotope": "17O", "quadrupole_coupling_size_MHz": 7.82, "highest_NQR_line_MHz": 2.16}, "O2": {"Vzz_1e21_V_per_m2": -12.6, "asymmetry": 0.83, "isotope": "17O", "quadrupole_coupling_size_MHz": 7.81, "highest_NQR_line_MHz": 2.12}, "O3": {"Vzz_1e21_V_per_m2": 11.0, "asymmetry": 0.4, "isotope": "17O", "quadrupole_coupling_size_MHz": 6.84, "highest_NQR_line_MHz": 1.99}}}, "structure": {"cell": {"a": 4.693, "c": 9.614}, "sites": [["Bi", "2a", 0, 0, 0], ["Mg", "2a", 0, 0, 0.3344], ["Pt", "2a", 0, 0, 0.6675], ["O", "4c", 0.1843, 0.1843, 0.5048], ["O", "4c", 0.1931, 0.1931, 0.8225], ["O", "4c", 0.2071, 0.2071, 0.1719]], "relaxed_in": "r²SCAN", "starting_structure": "a calculated one from the Alexandria database"}, "ground_state": {"method": "r²SCAN", "program": "dft", "energy_above_hull_meV_per_atom": 77, "magnetic_order": "antiferromagnetic"}, "notes_on_the_results": {"notes": ["In 10²¹ V/m², Vzz comes out as −22.8 (asymmetry 0.87) at Pt. That isn't given as a value, since it's what is left of large parts that cancel, on which our codes have disagreed.", "By Löwdin's projections, Bi's p orbital along the axis of Vzz holds 0.54 electrons, and the two across it 0.56 each on average. These counts move charge from anions to cations, so they compare only between sites with like neighbours, and to about 0.03 electron. In our tests an imbalance of under 0.2 electron followed the gradient poorly.", "At Mg, O1, O2 and O3, a coarser mesh of k-points may change the gradient by up to a quarter, or by 0.04 × 10²¹ V/m² where it is small.", "Where the asymmetry is near 1, Vzz's sign and axis say little."]}, "run_times": {"this_property": ["r²SCAN single point with electric field gradients, 2 runs (36 atoms, spin-polarised, 800 eV cutoff): 98 s (147 k-points) and 1.9 min (243 k-points) on 16 vCPUs (AMD EPYC).", "r²SCAN single point (36 atoms, 256 k-points, spin-polarised): 65 s on 16 vCPUs (AMD EPYC).", "Together these used 74 vCPU-minutes."]}}